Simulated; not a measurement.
{"formula": "BaAl2Sb2O7", "space_group": "R32", "property": "Seebeck coefficient against doping and temperature", "of": {"carriers": "electrons"}, "method": {"name": "Boltzmann equation at a constant relaxation time, on r²SCAN's bands with spin–orbit coupling", "program": "The DFT code and BoltzTraP2 26.3.1", "known_error": "In our only tests with gaps over 1 eV in r²SCAN, on three oxides and TiCoSb, whose gaps reach 2.2 eV, it fell short of all 14 measured coefficients, typically by a third. Our checks add no k-points between the lines that a note describes, so a value can occasionally be off by several times what they show, above all where many bands cross near an edge, as in a supercell."}, "notes": ["Each mass is that of one parabolic band with as many electrons and the same conductivity or Seebeck coefficient.", "While one sign of carrier conducts, the coefficient depends on how the relaxation time changes with energy, and not on its length. The second set of values has scattering in proportion to the density of states, which in doped crystals missed measurements by more, nearly always falling short, and sometimes had the wrong sign.", "The highest power factor is sought among the dopings of 10¹⁷ to 10²¹ per cm³ that give the coefficient the carriers' own sign, and leave the Fermi level within 0.5 eV of the gap.", "Doping only moves the Fermi level in the static crystal's bands, which is crude at 10²¹ per cm³. Phonon drag and polarons are left out, and whether the crystal can be so doped or so heated isn't calculated.", "The remaining notes are on the crystal's structure and ground state.", "The gap in r²SCAN is typically 20 to 30% too narrow, by our tests."], "caution": "Some of these results are doubtful; see the notes after them.", "values": {"net_doping_per_cm3": [1e+18, 1e+19, 1e+20, 1e+21], "seebeck_coefficient_microvolt_per_K": {"300 K": [-608, -409, -212, -44], "600 K": [-668, -469, -271, -84], "900 K": [-702, -504, -305, -112]}, "seebeck_coefficient_with_scattering_by_density_of_states_microvolt_per_K": {"300 K": [-600, -402, -206, -38], "600 K": [-660, -461, -263, -73], "900 K": [-690, -492, -293, -95]}, "seebeck_coefficient_by_axis_microvolt_per_K": {"a": {"300 K": [-608, -409, -212, -44], "600 K": [-668, -469, -271, -84], "900 K": [-702, -503, -305, -111]}, "c": {"300 K": [-609, -410, -214, -49], "600 K": [-674, -475, -278, -94], "900 K": [-719, -521, -324, -142]}}, "conductivity_over_relaxation_time_1e18_per_ohm_m_s": {"300 K": [0.031, 0.31, 3.1, 29], "600 K": [0.03, 0.3, 3.0, 28], "900 K": [0.029, 0.29, 2.8, 26]}, "conductivity_over_relaxation_time_by_axis_1e18_per_ohm_m_s": {"a": {"300 K": [0.046, 0.46, 4.6, 42], "600 K": [0.045, 0.45, 4.4, 41], "900 K": [0.042, 0.42, 4.2, 39]}, "c": {"300 K": [0.0011, 0.011, 0.11, 1.1], "600 K": [0.0011, 0.011, 0.11, 1.1], "900 K": [0.0011, 0.011, 0.11, 1.1]}}, "fermi_level_above_the_conduction_band_bottom_eV": {"300 K": [-0.13, -0.07, 0.0, 0.16], "600 K": [-0.29, -0.17, -0.05, 0.15], "900 K": [-0.48, -0.3, -0.11, 0.14]}, "conductivity_mass_in_electron_masses": {"300 K": [0.9, 0.9, 0.9, 0.98], "600 K": [0.94, 0.94, 0.94, 1.0], "900 K": [0.98, 0.98, 0.99, 1.1]}, "seebeck_mass_in_electron_masses": {"300 K": [2.4, 2.4, 2.3, 1.5], "600 K": [1.9, 1.9, 1.9, 1.5], "900 K": [1.7, 1.7, 1.6, 1.4]}, "highest_power_factor_over_relaxation_time_1e10_W_per_m_K2_s": {"300 K": 15, "600 K": 28, "900 K": 39}, "doping_at_that_power_factor_per_cm3": {"300 K": 2e+20, "600 K": 3e+20, "900 K": 5e+20}, "seebeck_coefficient_at_that_power_factor_microvolt_per_K": {"300 K": -167, "600 K": -170, "900 K": -174}, "gap_of_these_bands_eV": 3.77}, "structure": {"cell": {"a": 5.461, "c": 24.014}, "sites": [["Ba", "3a", 0, 0, 0], ["Al", "6c", 0, 0, 0.4286], ["Sb", "6c", 0, 0, 0.2205], ["O", "3b", 0, 0, 0.5], ["O", "18f", -0.0001, 0.5899, 0.0691]], "relaxed_in": "r²SCAN", "starting_structure": "a calculated one from the Materials Project"}, "ground_state": {"method": "r²SCAN", "program": "dft", "energy_above_hull_meV_per_atom": 2, "magnetic_order": "none"}, "notes_on_the_results": {"notes": ["The bands have a gap of 3.77 eV, against a gap of 3.78 eV without spin–orbit coupling.", "Within 0.3 eV of their bottom, the conduction bands have minima at a point near k = (0.33, 0.35, 0.24) (2 valleys). Here k is in the reciprocal axes of the conventional cell. Valleys with a barrier of under 15 meV between them count as one. Where two bands cross, the interpolation can make the crossing look like a valley.", "The sums count the calculated bands' states within 1.2 eV of the band edges, with BoltzTraP2's limit on the Fermi function's argument (fd._FD_XMAX) set to 60. For the second set, our script finds the mean squared velocity at each energy in bins of 0.005 meV, on up to eight randomly shifted k-meshes.", "BoltzTraP2 interpolated the bands from 335 k-points that symmetry leaves distinct, and misses further points near the edges by about 1 meV. The crystal's lattice planes lie up to 8.0 Å apart, so each k-point near a band edge was put on a line of 16 across the zone, at right angles to those planes. As a check, the sums were repeated with lines of half as many, and with a Fourier series that is smoother from one line to the next, each time with other random shifts. That changes the given tables of Seebeck coefficients and conductivities by 1% or less, with a coefficient's size taken as at least 86 μV/K and at most 500.", "The values without an axis are for grains of all orientations side by side. It can conduct under 5% as well along c as it does at best, so the coefficient there is of little use."]}, "run_times": {"this_property": ["r²SCAN+SOC single point with band energies, 4 runs (12 atoms, 49 k-points): from 16 s (bands at 28 k-points) to 35 s (bands at 194 k-points) on 16 vCPUs, summing to 1.8 min.", "BoltzTraP2, band interpolation and Boltzmann transport, 3 runs (12 atoms, 16 bands): from 24 s to 26 s (both of those: 335 irreducible k-points) on 4 vCPUs (AMD EPYC), summing to 75 s.", "BoltzTraP2, band interpolation and search for valleys (12 atoms, 16 bands, 147 irreducible k-points): 4 s on 4 vCPUs (AMD EPYC).", "Together these used 34 vCPU-minutes."]}}